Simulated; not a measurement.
{"formula": "Tm6ReO12", "space_group": "R-3", "property": "magnetic ground state among collinear orders", "method": {"name": "r²SCAN", "program": "our DFT code", "known_error": "On insulators without a U in our tests, it told rightly whether a magnet has a net moment or is an antiferromagnet in 124 of 135, missed measured ordered moments by 0.4 μB on average, and gave an order to 9 of 22 that really have none. Its competing phases and elements may have used one too. Put on one zero, their energies agreed within 0.13 meV per atom in nine of ten, but about one magnetic run in fifty ended in another state."}, "notes": ["The moments are spins alone, and a site's is that within a sphere whose radius is about 0.4 of its atom's shortest bond. That holds only a third to three quarters of a 4d or 5d ion's spin.", "The values with spin–orbit coupling rest on a further run, with no atom moved and the spins started along c. All the others leave it out. That run, and the one without it on the same k-points, are VASP's in r²SCAN, since our DFT code can't add it with our PAW files that hold 4f electrons in the core. VASP's hold them there too.", "Tm is calculated as trivalent, with its 4f electrons held in the core, so their moment and levels are left out. Its PAW file is pslibrary's, regenerated with an added f projector that was set by agreement with VASP.", "Tm's empty 4f level may really lie below the conduction band, and narrow the gap.", "The ground state's values with spin–orbit coupling are our DFT code's without it, plus the changes that VASP finds in r²SCAN, since our DFT code can't add it with our PAW files that hold 4f electrons in the core.", "The magnetic orders were compared without spin–orbit coupling, which is strong on Re, and can change which is lowest."], "caution": "Some of these results are doubtful; see the notes after them.", "structure": {"cell": {"a": 9.605, "c": 9.116}, "sites": [["Tm", "18f", 0.0405, 0.2536, 0.6433], ["Re", "3a", 0, 0, 0], ["O", "18f", 0.0315, 0.2221, 0.3992], ["O", "18f", 0.0368, 0.1863, 0.8882]], "relaxed_in": "r²SCAN", "starting_structure": "a measured one from the Crystallography Open Database"}, "values": {"magnetic_order_without_4f_moments": "ferromagnetic", "kind_of_order_is_decided_in_this_method": false, "net_moment_without_4f_moments_μB_per_formula_unit": 1.0, "magnetisation_without_4f_moments_T": 0.048, "site_moments_without_4f_moments_μB": {"Re": 0.46}, "with_spin_orbit": {"sizes_of_spin_moments_without_4f_moments_μB": {"Re": 0.39}, "net_spin_moment_without_4f_moments_μB_per_formula_unit": 0.8}, "without_it_on_the_same_k_points": {"sizes_of_spin_moments_without_4f_moments_μB": {"Re": 0.46}, "net_spin_moment_without_4f_moments_μB_per_formula_unit": 1.0}, "list_of_orders": [{"order": "spins opposed in 1/3 of the Re–Re pairs at 6.32 Å", "energy_meV_per_magnetic_atom": -0.2}, {"order": "spins opposed in all of the Re–Re pairs at 6.32 Å", "energy_meV_per_magnetic_atom": -0.1}, {"order": "parallel spins", "energy_meV_per_magnetic_atom": 0}, {"order": "spins opposed in 2/3 of the Re–Re pairs at 6.32 Å", "energy_meV_per_magnetic_atom": 0.1}]}, "ground_state": {"method": "r²SCAN", "program": "our DFT code", "energy_above_hull_meV_per_atom": 0}, "notes_on_the_results": {"notes": ["By their coarse meshes of k-points, the list's energies can be several meV off.", "The magnetic order is undecided, since the lowest states are too close to rank with confidence. One of them has opposed spins and no net moment, and the values are for another.", "No state is clearly lower than this one, of those found from five collinear starts. The list's distances and energies, per Re, are from rougher runs with fewer k-points, on the structure relaxed from parallel spins. With the full k-points, and relaxed only where that promised a gain, the best other state lies 0.2 meV per Re lower. That is so slight that parallel spins are shown by convention. In the rougher runs, an opposed order at −0.1 meV per Re has a gap in r²SCAN that is 0.10 eV wider than parallel spins'. The list leaves out the state without moments, which lies at +359.", "Without a U, the gap in r²SCAN of a compound with moments on an open d shell can be several times too narrow."]}}